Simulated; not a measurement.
{"formula": "Sc3TiZn4", "space_group": "P4/mmm", "property": "Bader charges", "method": {"name": "r²SCAN, with Bader's analysis of the density", "program": "our DFT code", "known_error": "In our tests on over 100 crystals, our DFT code's and VASP's mean charges of an element differed by 0.01 e in the median, and by about 0.3 e at most, in perchlorates, where our DFT code's match a calculation with all the electrons."}, "notes": ["Sites are numbered by element in the order of the structure's list, and are given only where an element's atoms differ by 0.05 e or more.", "A Bader charge is not an oxidation state: in a salt it's usually smaller, and in an alloy it also counts how the atoms share the space.", "Our own script averages the atoms' charges, and gives any maximum of the density on a bond between two like atoms of a non-metal or metalloid to those atoms.", "Electrons between the atoms, as in an electride, count as an atom's unless the density has a maximum there.", "The remaining notes are on the crystal's structure and ground state.", "r²SCAN can give a metal moments that are too large, or that the real one lacks, and can choose the wrong order."], "structure": {"cell": {"a": 3.309, "c": 12.93}, "sites": [["Sc", "1a", 0, 0, 0], ["Sc", "2g", 0, 0, 0.2595], ["Ti", "1b", 0, 0, 0.5], ["Zn", "2h", 0.5, 0.5, 0.1292], ["Zn", "2h", 0.5, 0.5, 0.388]], "relaxed_in": "r²SCAN", "starting_structure": "a calculated one from the Alexandria database"}, "values": {"mean_charges_e": {"Sc": 1.44, "Ti": 1.03, "Zn": -1.34}, "charges_of_unlike_sites_e": {"Zn1": -1.45, "Zn2": -1.23}, "mean_basin_volumes_Å3": {"Sc": 12.2, "Ti": 13.1, "Zn": 23.0}}, "ground_state": {"method": "r²SCAN", "program": "our DFT code", "energy_above_hull_meV_per_atom": 16, "magnetic_order": "antiferromagnetic"}, "run_times": {"this_property": ["Our DFT code, r²SCAN single point with Bader charges (16 atoms, 384 k-points, spin-polarised): 46 s on 16 vCPUs (AMD EPYC)."]}}